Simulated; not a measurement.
{"formula": "La3U2Tc4", "space_group": "C2/m", "property": "electric field gradients and quadrupole couplings", "method": {"name": "r²SCAN", "program": "dft", "known_error": "In our tests on 74 crystals, 83 quadrupole couplings of various elements lay typically 10% from the measured ones, and within 25% four times in five, though small ones can be far off."}, "notes": ["The gradients are for atoms at rest. Vzz is the tensor's principal value of largest size. A coupling is the size of eQVzz/h, for the isotope's tabulated quadrupole moment Q (Stone, IAEA, INDC(NDS)-0833, 2021). A site's number counts its element's sites in the structure's order.", "Spin–orbit coupling is left out, which can move the gradients at and beside U. In our tests it moved some heavy elements' by next to nothing, and Bi's in Bi₂Se₃ by over half.", "The remaining notes are on the crystal's structure and ground state.", "DFT can miss strong correlation in the 5f bands of uranium, so the real states at the Fermi level may be quite different."], "caution": "Some of these results are doubtful; see the notes after them.", "values": {"sites": {"La1": {"Vzz_1e21_V_per_m2": -6.59, "asymmetry": 0.81, "Vzz_axis": "along a", "isotope": "139La", "quadrupole_coupling_size_MHz": 32.8, "highest_NQR_line_MHz": 6.54}, "La2": {"Vzz_1e21_V_per_m2": 6.39, "asymmetry": 0.4, "Vzz_axis": "at 81° to its shortest bond (to Tc)", "isotope": "139La", "quadrupole_coupling_size_MHz": 31.8, "highest_NQR_line_MHz": 6.71}, "U": {"Vzz_1e21_V_per_m2": null}, "Tc1": {"Vzz_1e21_V_per_m2": 10.7, "asymmetry": 0.74, "isotope": "99Tc", "quadrupole_coupling_size_MHz": 33.5, "highest_NQR_line_MHz": 5.33}, "Tc2": {"Vzz_1e21_V_per_m2": 4.47, "asymmetry": 0.64, "isotope": "99Tc", "quadrupole_coupling_size_MHz": 13.9, "highest_NQR_line_MHz": 2.24}}}, "structure": {"cell": {"a": 11.693, "b": 4.202, "c": 9.14, "beta": 103.56}, "sites": [["La", "2a", 0, 0, 0], ["La", "4i", 0.3756, 0, 0.6173], ["U", "4i", 0.3256, 0, 0.2225], ["Tc", "4i", 0.0915, 0, 0.645], ["Tc", "4i", 0.2642, 0, 0.9031]], "relaxed_in": "r²SCAN", "starting_structure": "a calculated one from the Alexandria database"}, "ground_state": {"method": "r²SCAN", "program": "dft", "energy_above_hull_meV_per_atom": 54, "magnetic_order": "none"}, "notes_on_the_results": {"notes": ["In 10²¹ V/m², Vzz comes out as −54.2 (asymmetry 0.97) at U. That isn't given as a value, since the f shell may be partly filled, and this calculation can't be relied on for which of its orbitals are filled.", "At Tc1 and Tc2, a coarser mesh of k-points may change the gradient by up to a quarter, or by 0.04 × 10²¹ V/m² where it is small.", "Where the asymmetry is near 1, Vzz's sign and axis say little."]}, "run_times": {"this_property": ["r²SCAN single point with electric field gradients, 2 runs (9 atoms): 63 s (972 k-points) and 4.6 min (1,920 k-points) on 16 vCPUs (Intel Xeon)."]}}